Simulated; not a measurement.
{"formula": "Ba5(PO4)3Br", "space_group": "P6_3/m", "property": "Bader charges", "method": {"name": "r²SCAN, with Bader's analysis of the density", "program": "our DFT code", "known_error": "In our tests on over 100 crystals, our DFT code's and VASP's mean charges of an element differed by 0.01 e in the median, and by about 0.3 e at most, in perchlorates, where our DFT code's match a calculation with all the electrons."}, "notes": ["A Bader charge is not an oxidation state: in a salt it's usually smaller, and in an alloy it also counts how the atoms share the space.", "Our own script averages the atoms' charges, and gives any maximum of the density on a bond between two like atoms of a non-metal or metalloid to those atoms.", "The remaining notes are on the crystal's structure and ground state.", "The gap in r²SCAN is typically 20 to 30% too narrow, by our tests."], "structure": {"cell": {"a": 10.384, "c": 7.681}, "sites": [["Ba", "4f", "1/3", "2/3", 0.0017], ["Ba", "6h", 0.0147, 0.2678, 0.25], ["P", "6h", 0.4096, 0.3703, 0.25], ["O", "6h", 0.131, 0.653, 0.25], ["O", "6h", 0.5397, 0.1221, 0.25], ["O", "12i", 0.0892, 0.3598, 0.5862], ["Br", "2b", 0, 0, 0]], "relaxed_in": "r²SCAN", "starting_structure": "a measured one from the Crystallography Open Database"}, "values": {"mean_charges_e": {"Ba": 1.66, "P": 3.85, "O": -1.59, "Br": -0.77}, "mean_basin_volumes_Å3": {"Ba": 24.2, "P": 2.9, "O": 16.4, "Br": 32.4}}, "ground_state": {"method": "r²SCAN", "program": "our DFT code", "energy_above_hull_meV_per_atom": 0, "magnetic_order": "none"}, "run_times": {"this_property": ["Our DFT code, r²SCAN single point with Bader charges (42 atoms, 80 k-points): 31 s on 16 vCPUs (AMD EPYC)."]}}